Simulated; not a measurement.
{"material": "amorphous SiO₂/largely crystalline HfO₂ with an oxide layer of U, at 10.9×10¹⁴ cations/cm²", "family": "thinner and thicker dipole layers between amorphous silica and largely crystalline hafnia", "design": {"dopant": "U", "codopant": null, "share": 50, "cations": 12}, "added_cations_1e14_per_cm2": {"U": 10.88}, "method": "Learned potentials made this structure. NEP89 quenched the two films, and PET-MAD relaxed them, and then, with every mass set to 25 u, melted the middle of the stack at 5000 K, held it at 3200 K for 4.5 ps, cooled it to 1400 K in 9 ps and then to 100 K, and relaxed it. r²SCAN at 500 eV (PAW, Γ point, dipole correction) then relaxed it for up to 12 steps, towards 0.12 eV/Å. Atoms tagged 0 stayed where the potentials put them, and those tagged 2 moved as one body. The undoped stacks' and crystalline oxides' values were calculated beforehand in the DFT code, with the same PAW files. A threshold shift is the vacuum step of a blank, which is the same stack with a layer of HfO₂, less this stack's. The blank's layer has as many cations as this one. What HSE06 adds to the blank is taken from a blank with eight. No cell was tested for whether bonds still join the silica to the hafnia.", "check_against_measurements": "At this dose the method failed its check. With La, Al and Y, mean shifts from the blank were 0.37 V off, where predicting no shift gives 0.29, though the three came out in the measured order. From the stack with no layer, which wasn't the check's zero, they were 0.20 V off. The measured values were interpolated or scaled from other doses, and the other elements and quantities are unchecked at this one. No measured shift was compared for U.", "limits": "There is no silicon channel, gate metal or fixed charge, and the layer was put at the interface by hand. The potentials have no explicit long-range electrostatics. PET-MAD's energies favour large dipoles more than r²SCAN's do, so it probably exaggerates differences between layers. The slab's free faces can set its gap. The melt's height is fixed by an assumed volume for each oxide, which the added thickness mostly repeats.", "note": "This is one small glass. Its step scatters from glass to glass by 0.6 to 1.2 V, depending on the layer, so only the mean of many is a prediction. A state's shares are as the DFT code divides it among the atoms, and another division would give other shares.", "zero_of_the_shifts": "The blank only adds HfO₂ to HfO₂, which should shift nothing, yet its vacuum step lies 0.41 ± 0.05 V from that of the stack with no layer, for an unknown cause. So the zero of these shifts is unsure by about that much, and those from the blank were mostly more negative than the measured ones. This layer's mean shift is negative from the blank and positive from the stack with no layer, so the calculation doesn't show which way it moves a threshold.", "threshold_shift_of_all_cells_V": {"mean": -0.301, "standard_error": 0.068, "cells": 117, "mean_from_the_stack_with_no_layer": 0.096}, "left_out_of_the_mean_because": "the gap was under 0.2 eV", "r2SCAN": {"vacuum_step_hafnia_less_silica_eV": -1.161, "slab_gap_eV": 0.002, "highest_filled_state_shares": {"Si": 0.0, "O": 0.09, "Hf": 0.0, "U": 0.91}, "lowest_empty_state_shares": {"Si": 0.0, "O": 0.1, "Hf": 0.01, "U": 0.89}, "threshold_shift_V": -0.559, "largest_force_left_eV_per_angstrom": 0.094, "dopants": {"U": {"effective_coordination_number": 4.36, "oxygen_bond_angstrom": 2.014, "share_of_its_oxygens_on_Si": 0.11, "share_of_its_oxygens_on_Hf": 0.36}}, "Si_O_Si_bridges": 44, "oxygens_on_one_Si": 8, "O_O_bonds": 1}, "structure_from_the_learned_potentials": {"cell_angstrom": [10.5, 10.5, 33.0], "elements": "Si O O Si Si O O O O Si O O O Si O Si O Si O O O O Si O Si Si Si Si O O Si O O O Si Si Si Si O O O O Si O O O Si O O O O O O O O Si O O O O O O O O O Si O Si O Si O Si O O O Hf O O Hf O Hf Hf Hf O O Hf Hf O Hf O O O Hf O Hf O O O O O Hf Hf O O Hf O Hf O O O O O O Hf Hf O O Hf O O O O O Hf O Hf O O O Hf O Hf O O O Hf Hf O O Hf O O O O O O O O U O O O U O O U O O O O U O U U O U O O O O O O U O U O O O O O O O U O O U U O O O O O", "tags": "011110101110101011011100011100110011010010000101001111111101111000100001212211212121211222211211112122212211112111122122121122222212211212112121111111111111111111111111111111111111111111111111", "positions_angstrom": [[6.169, 8.598, 8.678], [0.889, 9.999, 11.769], [9.68, 3.163, 9.89], [9.861, 9.871, 11.216], [7.671, 6.051, 11.98], [3.147, 6.063, 6.919], [2.989, 5.136, 10.93], [7.966, 6.501, 6.176], [5.362, 8.143, 10.005], [8.868, 8.359, 13.678], [7.122, 1.503, 17.024], [3.481, 0.656, 8.339], [6.215, 5.479, 12.326], [1.668, 5.991, 7.609], [3.343, 9.486, 11.006], [1.436, 3.488, 6.31], [4.738, 8.331, 15.273], [2.126, 8.98, 11.951], [7.749, 8.847, 8.87], [1.869, 4.473, 13.638], [5.086, 1.044, 10.41], [7.752, 6.922, 10.632], [9.06, 3.06, 6.656], [9.16, 4.525, 7.3], [2.323, 1.757, 8.526], [9.929, 4.074, 11.208], [5.682, 3.96, 12.582], [1.76, 6.144, 10.619], [2.502, 4.258, 5.297], [5.231, 5.897, 5.519], [8.673, 7.751, 9.605], [8.603, 4.745, 11.801], [0.892, 1.212, 9.048], [1.892, 6.64, 9.089], [4.909, 9.142, 11.19], [1.491, 2.986, 13.043], [6.396, 6.218, 6.663], [4.103, 8.11, 13.806], [6.425, 4.864, 7.6], [9.197, 1.808, 7.689], [4.511, 8.63, 17.913], [5.918, 7.503, 7.519], [6.14, 3.351, 7.023], [2.119, 2.193, 6.974], [5.834, 2.175, 8.093], [3.028, 2.951, 9.383], [3.899, 4.96, 5.946], [5.174, 8.434, 12.625], [10.445, 3.09, 5.715], [4.702, 3.563, 6.274], [3.664, 6.544, 13.787], [2.516, 7.834, 19.585], [0.401, 5.303, 10.818], [0.016, 3.137, 12.393], [8.406, 8.796, 15.16], [3.401, 3.563, 10.831], [4.968, 3.519, 11.186], [9.322, 0.606, 10.289], [7.493, 2.953, 6.141], [4.676, 3.695, 21.491], [8.11, 7.033, 13.177], [9.888, 8.519, 10.311], [0.278, 9.159, 21.979], [9.209, 6.753, 8.507], [0.376, 6.528, 6.688], [5.028, 0.92, 8.757], [5.848, 0.012, 11.11], [9.854, 1.72, 9.171], [5.696, 10.062, 8.257], [9.309, 6.097, 7.058], [1.32, 4.409, 7.67], [3.306, 5.015, 14.157], [7.301, 10.366, 25.885], [7.01, 9.568, 17.771], [2.047, 2.631, 27.651], [5.551, 4.002, 26.176], [0.811, 9.977, 15.401], [3.925, 6.484, 21.699], [3.803, 6.586, 27.278], [3.638, 0.762, 23.501], [2.05, 4.001, 26.178], [2.009, 6.469, 21.026], [9.05, 9.252, 26.178], [8.366, 3.562, 17.696], [5.553, 5.44, 27.702], [9.06, 5.349, 21.815], [0.22, 7.72, 23.508], [7.299, 7.84, 25.694], [0.303, 6.587, 27.278], [0.298, 7.839, 25.694], [9.05, 7.882, 27.652], [5.85, 1.617, 23.028], [2.055, 0.02, 22.553], [5.552, 0.191, 27.701], [5.695, 5.577, 21.627], [5.572, 3.773, 18.508], [8.43, 4.985, 19.878], [7.27, 4.374, 22.189], [2.048, 7.881, 27.654], [7.125, 1.817, 19.783], [2.05, 9.251, 26.18], [7.302, 6.587, 27.278], [3.795, 7.839, 25.695], [6.844, 4.011, 15.651], [0.301, 1.338, 27.276], [0.3, 10.365, 25.888], [1.14, 2.884, 20.322], [2.155, 3.747, 24.082], [1.97, 6.685, 23.191], [9.981, 1.378, 20.36], [0.297, 2.589, 25.692], [6.341, 0.634, 14.842], [2.133, 10.318, 17.824], [5.321, 10.292, 22.441], [7.356, 7.846, 23.52], [9.05, 0.19, 27.702], [3.794, 2.589, 25.692], [0.436, 2.864, 23.529], [0.302, 5.116, 25.889], [2.051, 0.19, 27.702], [9.883, 0.927, 17.376], [5.548, 2.632, 27.647], [7.441, 7.009, 21.53], [3.784, 7.611, 23.512], [2.053, 5.439, 27.703], [3.801, 1.338, 27.276], [9.048, 2.632, 27.648], [3.801, 5.115, 25.888], [5.548, 7.882, 27.65], [9.051, 4.003, 26.176], [5.44, 3.881, 24.101], [7.301, 1.338, 27.275], [3.8, 10.365, 25.888], [9.116, 3.721, 24.078], [10.344, 3.771, 21.803], [5.55, 9.253, 26.177], [3.875, 2.744, 23.344], [7.296, 2.591, 25.691], [5.458, 9.03, 24.054], [7.216, 2.96, 23.595], [9.052, 5.441, 27.702], [0.043, 6.682, 21.519], [7.302, 5.118, 25.886], [2.386, 2.567, 16.743], [4.488, 4.045, 13.696], [2.919, 2.452, 19.405], [8.938, 9.506, 12.525], [3.102, 5.055, 15.761], [1.694, 0.98, 16.061], [7.256, 9.559, 22.347], [0.257, 0.869, 23.279], [1.967, 4.667, 20.525], [7.745, 2.556, 15.039], [0.312, 3.36, 18.581], [2.751, 8.963, 13.464], [7.021, 8.252, 19.552], [1.783, 7.438, 11.573], [6.825, 2.982, 13.125], [5.461, 6.088, 17.01], [1.939, 0.011, 20.5], [10.308, 8.085, 16.14], [8.012, 7.135, 18.319], [9.252, 0.002, 21.95], [7.291, 5.039, 18.255], [5.672, 6.607, 23.429], [8.558, 1.308, 18.592], [5.564, 9.148, 20.442], [10.39, 7.769, 14.157], [3.59, 9.073, 22.106], [1.936, 9.071, 24.076], [1.58, 1.826, 14.133], [2.115, 5.527, 17.982], [4.863, 2.361, 19.701], [10.452, 3.397, 15.795], [3.776, 6.859, 16.826], [8.462, 9.792, 20.001], [2.048, 2.183, 22.138], [5.976, 6.188, 19.634], [4.394, 0.856, 20.909], [2.545, 2.669, 11.865], [3.894, 0.403, 15.795], [8.934, 1.382, 14.465], [5.638, 10.324, 16.429], [10.107, 6.05, 16.583], [4.731, 0.692, 18.374], [3.303, 9.695, 19.331], [0.995, 4.433, 16.913], [8.997, 6.528, 23.572], [10.258, 8.618, 17.844], [8.34, 1.578, 22.531], [9.102, 9.078, 24.0], [2.17, 7.667, 16.363]]}, "structure_after_r2SCAN": {"cell_angstrom": [10.5, 10.5, 33.0], "elements": "Si O O Si Si O O O O Si O O O Si O Si O Si O O O O Si O Si Si Si Si O O Si O O O Si Si Si Si O O O O Si O O O Si O O O O O O O O Si O O O O O O O O O Si O Si O Si O Si O O O Hf O O Hf O Hf Hf Hf O O Hf Hf O Hf O O O Hf O Hf O O O O O Hf Hf O O Hf O Hf O O O O O O Hf Hf O O Hf O O O O O Hf O Hf O O O Hf O Hf O O O Hf Hf O O Hf O O O O O O O O U O O O U O O U O O O O U O U U O U O O O O O O U O U O O O O O O O U O O U U O O O O O", "tags": "011110101110101011011100011100110011010010000101001111111101111000100001212211212121211222211211112122212211112111122122121122222212211212112121111111111111111111111111111111111111111111111111", "positions_angstrom": [[6.169, 8.598, 8.678], [0.809, 10.036, 11.734], [9.722, 3.166, 9.885], [9.797, 9.875, 11.166], [7.572, 6.063, 11.912], [3.147, 6.063, 6.919], [2.901, 5.139, 10.935], [7.966, 6.501, 6.176], [5.354, 8.178, 10.026], [8.737, 8.392, 13.587], [6.693, 1.839, 17.354], [3.481, 0.656, 8.339], [6.081, 5.615, 12.299], [1.668, 5.991, 7.609], [3.293, 9.514, 10.966], [1.436, 3.488, 6.31], [4.514, 8.808, 15.384], [2.063, 9.039, 11.918], [7.749, 8.847, 8.87], [1.758, 4.79, 13.575], [5.098, 1.093, 10.405], [7.683, 6.968, 10.596], [9.06, 3.06, 6.656], [9.16, 4.525, 7.3], [2.323, 1.757, 8.526], [9.834, 4.142, 11.171], [5.526, 4.146, 12.747], [1.698, 6.175, 10.626], [2.502, 4.258, 5.297], [5.231, 5.897, 5.519], [8.662, 7.749, 9.595], [8.407, 4.72, 11.608], [0.892, 1.212, 9.048], [1.892, 6.64, 9.089], [4.856, 9.175, 11.2], [1.353, 3.256, 13.128], [6.396, 6.218, 6.663], [3.997, 8.397, 13.907], [6.425, 4.864, 7.6], [9.197, 1.808, 7.689], [3.778, 9.122, 18.048], [5.918, 7.503, 7.519], [6.14, 3.351, 7.023], [2.119, 2.193, 6.974], [5.834, 2.175, 8.093], [3.004, 2.907, 9.475], [3.899, 4.96, 5.946], [5.072, 8.544, 12.69], [10.445, 3.09, 5.715], [4.702, 3.563, 6.274], [3.582, 6.832, 14.139], [1.867, 8.459, 19.95], [0.291, 5.401, 10.814], [-0.113, 3.331, 12.457], [8.135, 8.869, 15.009], [3.307, 3.562, 10.931], [4.845, 3.516, 11.41], [9.272, 0.607, 10.242], [7.493, 2.953, 6.141], [4.155, 4.327, 21.78], [8.154, 6.971, 13.112], [9.885, 8.511, 10.288], [-0.169, 9.76, 22.254], [9.209, 6.753, 8.507], [0.376, 6.528, 6.688], [5.028, 0.92, 8.757], [5.8, 0.041, 11.129], [9.854, 1.72, 9.171], [5.696, 10.062, 8.257], [9.309, 6.097, 7.058], [1.32, 4.409, 7.67], [3.12, 5.281, 14.305], [6.791, 11.055, 26.168], [6.33, 9.849, 17.998], [1.538, 3.32, 27.933], [5.042, 4.691, 26.458], [0.366, 10.428, 15.488], [3.398, 7.092, 22.029], [3.293, 7.275, 27.561], [3.181, 1.404, 23.759], [1.541, 4.69, 26.46], [1.474, 7.095, 21.392], [8.54, 9.941, 26.461], [7.944, 3.951, 18.137], [5.044, 6.129, 27.984], [8.544, 5.9, 22.316], [-0.268, 8.362, 23.829], [6.79, 8.529, 25.976], [-0.207, 7.276, 27.561], [-0.212, 8.528, 25.976], [8.541, 8.571, 27.934], [5.375, 2.258, 23.171], [1.616, 0.651, 22.778], [5.043, 0.88, 27.984], [5.17, 6.194, 21.913], [5.175, 4.356, 18.913], [7.919, 5.491, 20.28], [6.718, 4.97, 22.507], [1.538, 8.57, 27.936], [6.586, 2.231, 20.163], [1.54, 9.94, 26.462], [6.793, 7.276, 27.56], [3.286, 8.528, 25.977], [6.546, 4.37, 15.965], [-0.209, 2.027, 27.558], [-0.209, 11.054, 26.17], [0.678, 3.54, 20.598], [1.633, 4.383, 24.346], [1.476, 7.328, 23.566], [9.487, 2.023, 20.671], [-0.213, 3.278, 25.974], [5.786, 1.224, 15.16], [1.51, 10.794, 18.022], [4.853, 10.901, 22.658], [6.842, 8.478, 23.812], [8.541, 0.879, 27.984], [3.285, 3.278, 25.975], [-0.068, 3.465, 23.807], [-0.207, 5.805, 26.171], [1.542, 0.878, 27.985], [9.453, 1.515, 17.729], [5.038, 3.321, 27.93], [6.99, 7.554, 21.899], [3.289, 8.262, 23.82], [1.544, 6.128, 27.986], [3.292, 2.027, 27.559], [8.538, 3.321, 27.93], [3.292, 5.804, 26.171], [5.039, 8.57, 27.932], [8.542, 4.692, 26.458], [4.927, 4.5, 24.388], [6.792, 2.027, 27.557], [3.29, 11.054, 26.171], [8.618, 4.463, 24.298], [9.88, 4.369, 22.081], [5.041, 9.942, 26.46], [3.363, 3.387, 23.61], [6.787, 3.28, 25.974], [4.98, 9.711, 24.323], [6.69, 3.558, 23.885], [8.542, 6.13, 27.984], [-0.48, 7.237, 21.952], [6.792, 5.807, 26.168], [1.923, 2.939, 17.092], [4.331, 4.348, 13.844], [2.506, 3.151, 19.693], [8.805, 9.52, 12.418], [2.769, 5.292, 15.888], [1.149, 1.434, 16.301], [6.767, 10.127, 22.526], [-0.148, 1.469, 23.565], [1.454, 5.33, 20.796], [7.447, 2.895, 15.42], [-0.04, 4.039, 18.808], [2.633, 9.144, 13.44], [6.608, 8.777, 19.921], [1.761, 7.474, 11.584], [6.695, 3.292, 13.433], [5.122, 6.6, 17.236], [1.468, 0.62, 20.695], [9.998, 8.46, 16.124], [7.686, 7.633, 18.763], [8.792, 0.594, 22.287], [6.955, 5.568, 18.584], [5.165, 7.261, 23.73], [8.1, 1.81, 18.966], [5.038, 9.691, 20.664], [10.269, 8.007, 14.175], [3.112, 9.69, 22.382], [1.45, 9.744, 24.354], [1.385, 2.264, 14.38], [1.862, 6.011, 18.11], [4.416, 2.921, 20.011], [10.122, 3.763, 16.046], [3.443, 7.277, 16.848], [8.061, 10.335, 20.211], [1.567, 2.809, 22.392], [5.525, 6.84, 19.942], [3.834, 1.428, 21.156], [2.388, 2.759, 11.993], [3.331, 0.786, 16.041], [8.542, 1.592, 14.928], [5.095, 10.81, 16.697], [9.775, 6.466, 16.724], [4.133, 1.196, 18.616], [2.779, 10.209, 19.536], [0.703, 4.89, 17.099], [8.484, 7.199, 23.987], [9.723, 9.097, 17.766], [7.943, 2.164, 23.014], [8.6, 9.772, 24.258], [1.818, 8.007, 16.302]]}, "run_times": ["melt and quench of 2 cells with the learned potential PET-MAD, 64 runs (192 atoms): 3,184 to 7,906 s each on 4 vCPUs (AMD EPYC, Intel Xeon).", "r²SCAN relaxation, 128 runs (192 atoms): 1,016 to 10,690 s each on 16 vCPUs (AMD EPYC, Intel Xeon).", "HSE06 single point, 4 runs (192 atoms): 844 to 1,442 s each on 16 vCPUs (AMD EPYC)."]}